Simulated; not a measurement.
{"property": "core-level binding energies and their shifts (XPS)", "surface": "hydroxylated wurtzite ZnO(10-10), with 3.0 terminal OH, 3.0 bridging OH and 3.0 H₂O per nm²", "species": "What this step leaves on the surface.", "step": "First ligand exchange, on hydroxylated wurtzite ZnO(10-10), with 3.0 terminal OH, 3.0 bridging OH and 3.0 H₂O per nm²: SiCl₄ binds at O–H and loses Cl as HCl", "equation": "O–H* + SiCl₄ → O–SiCl₃* + HCl", "notation": "A star marks what is bound to the surface.", "molecules": ["SiCl₄, silicon tetrachloride", "HCl, hydrogen chloride"], "structure_from": "r²SCAN+rVV10 in our DFT code relaxed it, after a search with a learned potential. In that functional the step's energy is -0.78 eV, where a negative one is downhill. That doesn't show that the step occurs, and the product may have lower forms.", "series": ["Core levels after a step on several surfaces: SiCl₄ binds at X–H and loses Cl as HCl, changing the surface", "Core levels after a step on hydroxylated wurtzite ZnO(10-10), with 3.0 terminal OH, 3.0 bridging OH and 3.0 H₂O per nm²: MCl₄ binds at O–H and loses Cl as HCl, changing the central atom M", "Core levels after a step on hydroxylated wurtzite ZnO(10-10), with 3.0 terminal OH, 3.0 bridging OH and 3.0 H₂O per nm²: a precursor of Si binds at O–H and loses Cl as HCl, changing the rest of the precursor"], "slab": "The slab was cut from the bulk crystal, with 4 bilayers, of which the lowest 2 are held. Water was partly split on it, at places that were sought with the learned potential PET-MAD and ranked in r²SCAN+rVV10. Its back has the same ending, which is held too. Here its cell has 80 O, 64 Zn, 31 H, Si and 3 Cl in all, on 1.34 nm², which makes 0.75 of the added species per nm².", "definition": "A binding energy is the energy that takes one electron out of that atom's core shell, with the other electrons relaxed and the nuclei held, as in the main line of an X-ray photoelectron spectrum (XPS). It counts from the clean face's vacuum level, with the substrate's own lines held where they are on the clean face, as spectra are aligned in practice. A measured spectrum counts from the sample's Fermi level, and so lies several eV lower, so it's the distances between the lines here, the substrate's included, that compare with one. A shift is this line less the other, so that a positive one is a higher binding energy. Its initial-state part is the change in the depth of the shell's Kohn–Sham level without a hole, and its final-state part is the rest, which is negative where the hole is better screened. Satellites, multiplets and vibrations are left out.", "method": "Plane-wave PAW DFT in VASP 6.6.1, in r²SCAN, HSE06 and PBEsol, all on that one structure, with a cutoff of 450 eV, real-space projectors, Gaussian smearing of 0.05 eV, the Γ point, and the Coulomb kernel cut off across the vacuum. The PAW files are O, Zn, H, Si_GW and Cl_GW. Each energy is the difference of two self-consistent total energies, with and without the hole (ΔSCF). The hole is spherical and has no spin, and the rest of the core is frozen. The runs have no spin. The electron leaves the slab. Our own classical correction turns the thin slab, with a hole in every cell, into a thick solid with one hole. It treats the hole as a charge in a layered dielectric (after Komsa and Pasquarello, Phys. Rev. Lett. 110, 095505, 2013), whose permittivity is the slab's own answer to a field in r²SCAN. With a hole the bands' fillings are held, with few or no empty bands, so VASP's warnings of too few bands and of their order are expected. The energy is minimised until a step gains under 3 meV, or for at most 16 steps (twice, if those still gain over 30), in PBEsol from the ground state's orbitals, and then in each other functional from the last one's. That aims at the state which grows out of the ground state, though where the hole pulls an empty level down, electrons can drift into it. Charges are Bader's, from critic2, and count the hole's own. They're only a rough guide to a shift, since a hole makes its atom's basin swell, and the border between two atoms of one element moves easily. So a species' gain of Bader electrons overstates what the hole draws from the slab, most of all where its atom is bonded to the surface. A bond here is a distance within about 0.4 Å of the sum of two covalent radii. For H that is 0.3 Å, so a line's fragment may be named without an H that bridges to the surface.", "scale": "The calculation gives only differences, so each functional is made to match one measured line of each element, which no shift depends on: Si 2p3/2 at 107.1 eV in SiH4 gas (our estimate from the 107.3 eV that Ozaki et al., 2016 give for Si 2p, which we take for the doublet's centre); Cl 2p3/2 at 207.39 eV in HCl gas (as given by Beach, 1985); O 1s at 539.9 eV in H2O gas (as given by Ozaki et al., 2016); Zn 2p3/2 at 1021.8 eV from the Fermi level in zinc (as given by the X-Ray Data Booklet), with HSE06 made to match r²SCAN on ZnMe2 gas instead. ", "known_errors": "Our lab check was on OH, water and small molecules on oxides, half of them on TiO₂. r²SCAN missed 14 measured shifts between two lines of one element in one sample by 0.30 eV on average, or 11% of their mean size (HSE06 by 0.31 eV and PBEsol by 0.29 eV), and by 1.1 at most, and had the right sign in 14 of the 14 of 0.2 eV or more. It missed 4 distances between lines of unlike elements by 0.34 eV on average, or 0.16% (HSE06 by 0.26 eV and PBEsol by 0.53 eV), and by 0.5 at most. That met our own marks. It had no case like this one, with such a species on this sort of substrate, so these values' errors may be larger. The scale of Zn is set in a metallic crystal, and carries over to other materials less well. On such scales r²SCAN's binding energies of gases were off from measurements by -0.1 to +0.1 eV for Sn, -1.2 to -0.3 eV for Ti, -1.1 to -0.3 eV for Cr, +0.3 to +0.4 eV for Fe and +0.2 to +0.9 eV for Co (at most 0.3%), and no other element was tested. A distance between such a line and another element's has that error too, and shifts between like compounds should be surer. On the molecules by which we chose the PAW files, r²SCAN's shifts differed on average from those of all-electron PySCF, whose whole core relaxes, by 0.18 eV for Si (7%; 6 molecules; 0.11 eV in the final-state part alone), 0.09 eV for Cl (3%; 7 molecules; 0.03 eV in the final-state part alone), 0.03 eV for O (2%; 8 molecules; 0.05 eV in the final-state part alone) and 0.14 eV for Zn (6%; 3 molecules; 0.29 eV in the final-state part alone). In tests on a few insulators and semiconductors, a line moved by 0.03 eV on average and 0.16 at most with the holes twice as far apart, at the same coverage (21 holes, in PBEsol); by 0.03 eV on average and 0.10 at most with a thicker slab (9 holes, in PBEsol); by 0.01 eV on average and 0.08 at most with a finer k-mesh (15 holes, in PBEsol); by 0.03 eV on average and 0.13 at most with a cutoff of 600 eV and exact projectors (9 holes, in r²SCAN). Between our thin slabs of one compound, the distance of the substrate's own lines from each other varies by up to about 0.4 eV (0.7 in SrTiO₃). No shift of a surface species from a free molecule was checked against measurements, and such a one also has the error of the face's vacuum level. The lines are for this coverage, and include the field of the species in the other cells. In three PBEsol tests outside metals, a quarter of the coverage moved a line by 0.14 to 0.37 eV, or 14 to 27% of the species' change to the vacuum level. A line also depends on its structure: bonds 0.02 Å shorter moved one molecule's Hf 4f by 0.22 eV.", "doubts_on_the_structure": ["Each line's atom is described by its bonds in the structure that was used."], "substrate": {"about": "Its own lines are of a hole on one atom near the clean slab's middle, which is only 6 Å under its outermost atoms, moved by their initial-state shifts to the mean of that element's atoms there.", "binding_energy_eV": {"Zn 2p3/2": {"r²SCAN": 1025.69, "HSE06": 1025.85, "PBEsol": 1025.55}, "O 1s": {"r²SCAN": 534.95, "HSE06": 534.95, "PBEsol": 535.05}}, "electronic_permittivity_in_the_slab's_middle_in_r²SCAN": 4.3, "change_of_the_vacuum_level_from_the_clean_face's_in_r²SCAN_eV": 0.42}, "lines": [{"line": "Si 2p3/2", "atom": "Si1", "which_is": "Si in Cl3Si, bonded to 3 Cl, and to O of the surface", "atoms_like_it_with_itself": 1, "bond_lengths_ang": {"Cl": [2.03, 2.05, 2.07], "surface O": [1.58]}, "height_over_the_clean_face's_outermost_heavy_atom_ang": 1.5, "binding_energy_eV": {"r²SCAN": 107.85, "HSE06": 108.0, "PBEsol": 107.57}, "shifts": [{"from": "free SiCl4's Si bonded to 4 Cl", "eV": {"r²SCAN": -2.35, "HSE06": -2.28, "PBEsol": -2.42}, "initial-state_part_in_r²SCAN_eV": -1.45, "final-state_part_in_r²SCAN_eV": -0.9}], "in_r²SCAN": {"bader_charge_without_and_with_the_hole_e": [2.98, 2.63], "species'_gain_of_bader_electrons_with_the_hole": 0.3, "correction_for_the_hole's_images_already_included_eV": 3.07}}, {"line": "Cl 2p3/2", "atom": "Cl2", "which_is": "Cl in Cl3Si, bonded to Si", "atoms_like_it_with_itself": 3, "bond_lengths_ang": {"Si": [2.05]}, "height_over_the_clean_face's_outermost_heavy_atom_ang": 1.4, "binding_energy_eV": {"r²SCAN": 204.82, "HSE06": 204.89, "PBEsol": 204.7}, "shifts": [{"from": "free SiCl4's Cl bonded to Si", "eV": {"r²SCAN": -1.89, "HSE06": -1.83, "PBEsol": -1.99}, "initial-state_part_in_r²SCAN_eV": -0.8, "final-state_part_in_r²SCAN_eV": -1.09}], "in_r²SCAN": {"bader_charge_without_and_with_the_hole_e": [-0.75, 0.01], "species'_gain_of_bader_electrons_with_the_hole": 0.13, "range_of_the_like_atoms'_initial-state_shifts_from_this_one_eV": [-0.06, 0.07], "correction_for_the_hole's_images_already_included_eV": 3.06}}, {"line": "O 1s", "atom": "O3", "which_is": "surface O bonded to Zn, and to Si of the species", "atoms_like_it_with_itself": 1, "bond_lengths_ang": {"Zn": [1.94], "species Si": [1.58]}, "hydrogen_bonds": ["accepted from O, 1.89 Å from the H"], "height_over_the_clean_face's_outermost_heavy_atom_ang": 0.0, "binding_energy_eV": {"r²SCAN": 535.76, "HSE06": 535.78, "PBEsol": 535.78}, "shifts": [{"from": "the substrate's own line", "eV": {"r²SCAN": 0.81, "HSE06": 0.83, "PBEsol": 0.73}, "initial-state_part_in_r²SCAN_eV": -0.15, "final-state_part_in_r²SCAN_eV": 0.96}], "in_r²SCAN": {"bader_charge_without_and_with_the_hole_e": [-1.5, -0.87], "correction_for_the_hole's_images_already_included_eV": 2.92}}], "agreement_of_the_functionals": {"shifts_whose_sign_they_agree_on": 3, "shifts_whose_sign_they_disagree_on": 0, "their_mean_span": "0.13 eV, or 8% of the shifts' mean size"}, "clean_face's_top_atoms'_binding_energies_in_r²SCAN_eV": ["O bonded to H and Zn, 0.0 Å deep: 536.17", "O bonded to 2 H and Zn, 0.0 Å deep: 537.30", "O bonded to H and 3 Zn, 1.6 Å deep: 536.60", "O bonded to 3 Zn, 1.6 Å deep: 534.72", "O bonded to 4 Zn, 2.6 Å deep: 534.95"], "structure": {"about": "In Å, with z along the outward normal. The atoms with lines are numbered, and the rest of the species and the slab's nearest atoms follow.", "cell_ang": [[12.903, 0.0, 0.0], [0.0, 10.392, 0.0], [0.0, 0.0, 26.0]], "atoms": ["Si1 0.00 0.00 0.00", "Cl2 -1.19 1.67 -0.07", "O3 0.36 -0.54 -1.44", "Cl 1.73 0.58 0.96", "Cl -0.89 -1.41 1.16", "H 0.31 -2.24 -2.25", "Zn 0.32 0.47 -3.09", "H 2.93 -0.54 -0.87", "O 0.32 -2.75 -3.09", "H 0.38 3.00 -2.28", "O 1.93 -0.10 -4.04", "O -1.31 -0.10 -4.01", "H -3.01 3.66 -1.88", "O 3.66 -0.64 -1.50", "H 0.09 4.66 -0.70", "O -3.19 -0.64 -1.47", "H 3.57 -1.56 -1.94", "Zn 2.00 -2.06 -4.02", "Zn -1.38 -2.07 -4.01", "O 0.34 2.47 -3.12", "O -2.92 2.47 -3.07", "H -3.04 -1.55 -1.88"]}, "run_times": ["the ground state of a slab in VASP, in PBEsol and then r²SCAN and then HSE06, with its answer to a field (179 atoms): 4,302 s on 16 vCPUs (AMD EPYC).", "a core hole of a slab in VASP, in PBEsol and then r²SCAN and then HSE06, 3 runs (179 atoms): 3,209 to 4,599 s each on 16 vCPUs (AMD EPYC)."]}